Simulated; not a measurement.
{"property": "adsorption energy beyond DFT", "adsorbate": "MeOH", "adsorbate_name": "methanol", "adsorbate_formula": "CH4O", "surface": "bare monoclinic HfO₂(-111)", "series": ["Adsorption of water and the alcohols, ROH, on bare monoclinic HfO₂(-111), changing the group R", "Adsorption of MeOH on bare oxides, changing the oxide", "Adsorption of MeOH on bare HfO₂, changing its form and face", "Adsorption of MeOH on monoclinic HfO₂(-111), changing how the surface is ended"], "definition": "The energy of the slab with one adsorbate, less those of the relaxed clean slab and the free adsorbate, so that a negative one means binding. It has no zero-point, thermal or spin–orbit term.", "slab": "The slab was cut from the bulk crystal, with 3 trilayers, of which the lowest is held. Its back is bare and relaxed. Its cell has 72 O and 36 Hf, and one adsorbate on one side, which is 0.76 per nm².", "structures": "A value beyond DFT is from single points on r²SCAN+rVV10's lattice and structures, and not at its own minimum. The structure with the adsorbate is the lowest found in which it stays whole, from poses that learned potentials proposed. Its O is bonded to 1 Hf of the surface. It donates 1 hydrogen bond.", "methods": {"RPA": "Exact exchange and the RPA's correlation on PBEsol's orbitals, with PAW, cutoffs of 570 eV for the orbitals and 200 eV for the response, and the DFT code's own corrections for that cutoff and for the mesh. It takes the whole slab, without spin, in a cell 22 Å high, with the Γ point, and the free adsorbate in a box. rSE adds renormalised single excitations.", "the functionals": "Plane-wave PAW DFT, with a dipole correction and Gaussian smearing of 0.01 eV, extrapolated to none. r²SCAN+rVV10 relaxed the slabs at a cutoff of 570 eV with the Γ point. rev-vdW-DF2, RPBE-D3, HSE06-D3 and ωB97M-V are self-consistent single points on those structures, at 510 eV (570 for ωB97M-V). D3 is the dftd3 library's, with zero damping for RPBE and Becke–Johnson damping for HSE06. The free adsorbate is in a box, at Γ. The DFT code's cutoffs are the middle of a smooth edge, and its single points have its search for lower electronic states. The slab's runs have no spin, and that with the adsorbate was tested for a magnetic state."}, "known_errors": {"beyond DFT": "This sort of face and adsorbate is unchecked against measurements. Against 13 measured energies of small molecules on bare TiO₂, RPA+rSE erred by 0.23 eV (29%) on average, nearly all by binding too strongly, which missed our marks; RPA erred by 0.06 eV (8%) on average, which met our marks; r²SCAN+rVV10 erred by 0.14 eV (18%) in the same cases. rSE can overshoot in bonds to a metal with an empty d shell. In 76 adsorptions on covalent faces, mostly weak ones (with a median of 0.4 eV), correcting a cluster to CCSD(T) moved RPA+rSE by 0.03 eV (6%) on average, and the RPA alone lay 0.09 eV (17%) from the result. In tests of convergence alone, a finer mesh or a higher response cutoff moved the RPA by 0.01 eV (1%) on average.", "the functionals": "Against 25 measured energies of small molecules on bare MgO, TiO₂ and ZnO, r²SCAN+rVV10 passed our check. It missed them by 0.12 eV on average (20% of their mean), always binding too strongly, and changes between like cases by 0.08 eV (23%). The other methods' errors in the energies were 9% in rev-vdW-DF2, 17% in RPBE-D3, 24% in HSE06-D3 and 19% in ωB97M-V. In 76 adsorptions of molecules on silicon and, less often, its oxide and nitride, mostly weak ones, the mean differences from our values corrected to CCSD(T) were 8% (0.05 eV) for r²SCAN+rVV10, 10% for rev-vdW-DF2, 12% for ωB97M-V, 15% for RPBE-D3 and 17% for HSE06-D3. In 70 random cases, two searches that were at least as thorough as this one differed by over 0.05 eV in five (by up to 1.2 eV, or about 50%), and in a sixth only one of them found a minimum with the molecule whole. So a lower structure is missed in a few per cent or more. In 25 cases, 1.3 to 2 times the area moved the energy by 0.02 eV on average (1%), and 0.19 at most. In 27 cases on nine crystalline faces, a slab half as thick again moved it by 0.01 eV on average (1%) and 0.08 at most, but on rutile TiO₂(110) the thickness moved it by up to 0.3 eV (12%)."}, "adsorption_energy_eV": {"RPA+rSE": -1.51, "RPA": -1.34, "r²SCAN+rVV10": -1.54, "rev-vdW-DF2": -1.36, "RPBE-D3": -1.17, "HSE06-D3": -1.47, "ωB97M-V": -1.52}, "agreement": "All the methods agree on the sign.", "parts_of_RPA+rSE_eV": {"without_correlation": -0.56, "RPA_correlation": -0.78, "single_excitations": -0.17}, "structure": {"about": "In Å, from the slab's nearest atom, with z along the outward normal.", "cell_ang": [[11.87, 0.0, 0.0], [-4.945, 11.033, 0.0], [0.0, 0.0, 26.0]], "adsorbate": ["C 2.11 1.81 1.79", "O 1.24 2.06 0.68", "H 2.61 0.85 1.66", "H 2.85 2.60 1.85", "H 1.51 1.78 2.70", "H 0.68 1.19 0.48"], "nearest_atoms_of_the_slab": ["O 0.00 0.00 0.00", "Hf 1.61 2.90 -1.34", "O -0.40 2.35 -1.30", "O 3.62 2.51 -0.65", "Hf -1.62 0.73 -0.98", "O 2.04 0.92 -1.95", "O 2.88 -1.06 -0.45", "Hf 1.05 -0.99 -1.47", "O 0.48 4.68 -1.04", "Hf 4.10 0.48 -1.19", "O -0.69 -0.19 -2.48", "Hf 4.70 4.40 -0.94", "O -2.72 2.61 -0.45"]}, "run_times": ["the RPA on PBEsol's orbitals, in the DFT code, 2 runs (108 to 114 atoms): 65 to 72 s each on one H200.", "the RPA on PBEsol's orbitals, for the free adsorbate, in the DFT code (6 atoms): 19 s on one H100."]}